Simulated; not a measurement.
{"material": "amorphous SiO₂/largely crystalline HfO₂ with an oxide layer of 50% Eu and 50% Zr", "family": "dipole layers between amorphous silica and largely crystalline hafnia", "design": {"dopant": "Zr", "codopant": "Eu", "share": 50}, "added_cations_1e14_per_cm2": {"Eu": 3.63, "Zr": 3.63}, "method": "Learned potentials made this structure. NEP89 quenched the two films, and PET-MAD relaxed them, and then, with every mass set to 25 u, melted the middle of the stack at 5000 K, held it at 3200 K for 4.5 ps, cooled it to 1400 K in 9 ps and then to 100 K, and relaxed it. r²SCAN in VASP at 420 eV (PAW, Γ point, dipole correction) then relaxed it for up to 12 steps, towards 0.12 eV/Å. Atoms tagged 0 stayed where the potentials put them, and those tagged 2 moved as one body. A threshold shift is the vacuum step of a blank, which is the same stack with a layer of HfO₂, less this stack's. The learned potential is poor for open 4f shells, so it melted Y in place of Eu, and only the DFT relaxation tells the two apart. There Eu is trivalent, with its 4f electrons held in the core, so their levels are left out of the gap. Our DFT code has no PAW file of Eu, Gd or Yb with 4f in the core, so VASP calculated these cells. The undoped ones are our DFT code's.", "check_against_measurements": "This method missed its check: for six elements, differences between mean shifts were 0.32 V off, where 0.25 was allowed and predicting no change gives 0.44. That supports a large change's direction, and not its size. The other quantities are unchecked. No measured shift was compared for Eu. No measured shift was compared for Zr.", "limits": "There is no silicon channel, gate metal or fixed charge, and the layer was put at the interface by hand. The potentials have no explicit long-range electrostatics. PET-MAD's energies favour large dipoles more than r²SCAN's do, so it probably exaggerates differences between layers. The slab's free faces can set its gap. The melt's height is fixed by an assumed volume for each oxide, which the added thickness mostly repeats.", "note": "This is one small glass. Its step scatters from glass to glass by 0.6 to 1.2 V, depending on the layer, so only the mean of many is a prediction. A state's shares are of its weight inside VASP's PAW spheres, and another division would give other shares.", "zero_of_the_shifts": "The blank only adds HfO₂ to HfO₂, which should shift nothing, yet its vacuum step lies 0.26 ± 0.05 V from that of the stack with no layer, for an unknown cause. So the zero of these shifts is unsure by about that much, and those from the blank were mostly more negative than the measured ones.", "threshold_shift_of_all_cells_V": {"mean": -0.274, "standard_error": 0.07, "cells": 127, "mean_from_the_stack_with_no_layer": -0.013}, "r2SCAN": {"vacuum_step_hafnia_less_silica_eV": -0.907, "slab_gap_eV": 4.396, "highest_filled_state_shares": {"O": 0.93, "Si": 0.0, "Hf": 0.06, "Zr": 0.0, "Eu": 0.0}, "lowest_empty_state_shares": {"O": 0.14, "Si": 0.0, "Hf": 0.84, "Zr": 0.01, "Eu": 0.01}, "threshold_shift_V": -0.475, "largest_force_left_eV_per_angstrom": 0.106, "dopants": {"Eu": {"effective_coordination_number": 4.67, "oxygen_bond_angstrom": 2.29, "share_of_its_oxygens_on_Si": 0.4, "share_of_its_oxygens_on_Hf": 0.6}, "Zr": {"effective_coordination_number": 5.11, "oxygen_bond_angstrom": 2.058, "share_of_its_oxygens_on_Si": 0.42, "share_of_its_oxygens_on_Hf": 0.58}}, "Si_O_Si_bridges": 40, "oxygens_on_one_Si": 16, "O_O_bonds": 0}, "structure_from_the_learned_potentials": {"cell_angstrom": [10.5, 10.5, 29.0], "elements": "O O O O O O O O Si O Si O O O Si O Si O O Si O Si O O Si Si Si O O O Si O O O Si O Si O O O Si O O O O O O O O Si Si Si Si O Si O O O O Si O O Si O Si O Si O O O Si Si Hf O O Hf Hf O O O O Hf O O O O O Hf O Hf O O O O Hf O O Hf O Hf O Hf O O O O O O Hf O O O O Hf Hf Hf O Hf O O Hf O O O Hf O Hf O O O Hf Hf O O Hf O Hf O O O Hf O Hf O O O O O Zr O Zr O O O O Eu O Zr Zr O O Eu O O Eu Eu", "tags": "0010101011011011001010000001111001010101011010001010001011110011101010112121222212122121111211212112121222112222121121221121221221221121111212111111111111111111111111", "positions_angstrom": [[5.346, 7.885, 5.382], [6.791, 5.822, 5.783], [6.653, 1.967, 10.061], [0.037, 2.566, 6.598], [7.894, 6.809, 11.881], [3.437, 4.273, 8.017], [10.3, 8.725, 16.001], [1.665, 0.792, 5.63], [4.468, 6.986, 12.165], [9.082, 1.063, 9.999], [1.586, 2.216, 6.392], [7.305, 5.109, 9.826], [1.838, 9.132, 11.137], [2.336, 8.826, 7.129], [7.568, 0.74, 9.464], [4.252, 2.192, 9.271], [7.77, 0.373, 6.231], [4.191, 5.452, 5.759], [0.296, 2.523, 11.648], [1.474, 7.513, 7.605], [8.621, 1.932, 12.561], [8.383, 5.905, 6.052], [7.542, 0.557, 7.827], [5.347, 9.317, 7.579], [9.937, 8.491, 5.842], [5.214, 8.133, 8.693], [2.143, 9.734, 5.768], [4.539, 2.776, 11.804], [5.472, 5.912, 11.505], [3.881, 8.503, 9.508], [1.337, 9.991, 12.44], [5.153, 6.782, 7.778], [8.458, 3.424, 7.918], [1.417, 0.389, 17.081], [2.932, 2.97, 8.832], [5.142, 8.466, 11.943], [5.375, 6.476, 6.181], [2.32, 0.736, 12.638], [8.534, 5.994, 7.678], [3.009, 6.809, 11.329], [9.028, 3.075, 6.42], [7.85, 0.125, 15.445], [9.9, 4.863, 9.612], [8.937, 9.77, 5.932], [9.835, 7.55, 13.598], [9.098, 7.178, 5.306], [3.725, 9.862, 5.327], [1.899, 6.135, 6.825], [10.334, 10.446, 12.043], [8.52, 4.809, 8.788], [6.817, 6.372, 10.712], [2.922, 4.879, 6.586], [5.168, 9.394, 5.95], [10.449, 7.977, 7.297], [2.833, 10.168, 17.477], [0.84, 8.941, 5.063], [6.388, 7.604, 9.714], [2.167, 3.441, 10.186], [2.592, 8.694, 16.851], [5.111, 1.88, 10.578], [6.382, 10.398, 5.517], [2.355, 1.893, 7.779], [2.586, 8.006, 10.3], [7.007, 9.927, 10.277], [9.681, 1.328, 11.483], [8.192, 1.866, 5.723], [5.914, 9.852, 11.535], [2.261, 3.598, 5.795], [1.597, 7.268, 9.226], [8.988, 4.465, 5.568], [0.464, 8.037, 14.665], [8.762, 6.362, 13.221], [3.884, 2.452, 23.511], [0.138, 4.075, 15.653], [2.595, 4.205, 23.881], [8.14, 9.361, 19.709], [1.219, 4.204, 22.412], [0.097, 9.454, 22.115], [7.876, 5.947, 21.921], [7.871, 9.449, 21.92], [5.22, 9.008, 15.279], [3.881, 9.452, 23.512], [7.194, 6.042, 18.054], [5.35, 5.953, 22.114], [5.035, 7.702, 23.933], [9.914, 9.924, 18.747], [2.623, 9.452, 21.929], [5.156, 5.756, 18.112], [9.697, 1.856, 17.257], [6.052, 10.23, 16.614], [6.486, 1.607, 17.616], [7.841, 7.701, 23.873], [6.563, 4.208, 20.151], [1.331, 3.007, 18.176], [1.218, 7.705, 22.413], [2.915, 3.127, 16.019], [2.59, 0.702, 23.883], [10.024, 2.319, 19.225], [8.374, 1.268, 19.635], [3.887, 5.952, 23.509], [1.411, 9.093, 13.806], [6.47, 4.204, 22.406], [6.097, 0.304, 20.265], [10.281, 7.705, 23.937], [5.037, 4.203, 23.934], [2.593, 7.705, 23.885], [2.959, 9.92, 19.079], [1.288, 6.186, 18.16], [9.129, 9.452, 23.504], [2.626, 5.956, 21.928], [0.099, 2.454, 22.115], [5.345, 9.454, 22.116], [6.568, 7.97, 20.287], [9.131, 2.453, 23.505], [4.7, 9.035, 19.841], [2.543, 2.588, 12.074], [5.033, 0.703, 23.936], [4.722, 2.547, 16.772], [7.84, 0.705, 23.869], [10.28, 0.703, 23.933], [2.593, 2.644, 19.712], [1.463, 7.645, 20.354], [7.842, 4.205, 23.882], [4.029, 0.529, 16.826], [6.462, 0.704, 22.404], [7.873, 2.461, 21.921], [1.072, 2.222, 16.267], [0.102, 5.955, 22.12], [10.284, 4.202, 23.935], [4.424, 2.216, 18.958], [1.216, 0.704, 22.411], [9.131, 5.951, 23.507], [1.112, 1.332, 20.155], [1.507, 4.223, 20.386], [6.465, 7.704, 22.403], [4.159, 7.055, 19.497], [2.426, 5.962, 19.82], [1.704, 4.005, 13.068], [4.076, 6.318, 16.545], [2.625, 2.45, 21.929], [8.156, 5.759, 19.769], [5.347, 2.454, 22.116], [6.489, 2.15, 19.515], [9.226, 4.197, 19.182], [0.281, 1.592, 14.568], [5.299, 9.056, 18.053], [3.603, 4.61, 18.715], [6.618, 10.482, 12.817], [7.222, 1.399, 14.07], [4.752, 0.345, 10.995], [10.044, 3.25, 13.732], [1.552, 6.912, 15.113], [9.131, 7.555, 19.574], [4.086, 6.754, 13.674], [7.701, 9.559, 17.716], [1.969, 5.187, 16.423], [8.212, 3.117, 14.751], [3.702, 7.828, 15.311], [9.374, 10.367, 16.826], [7.994, 5.957, 14.573], [5.846, 4.207, 16.871], [8.013, 4.662, 16.242], [5.59, 1.699, 15.163], [9.696, 5.109, 12.687], [0.776, 5.033, 11.106], [0.762, 8.278, 18.481]]}, "structure_after_r2SCAN": {"cell_angstrom": [10.5, 10.5, 29.0], "elements": "O O O O O O O O Si O Si O O O Si O Si O O Si O Si O O Si Si Si O O O Si O O O Si O Si O O O Si O O O O O O O O Si Si Si Si O Si O O O O Si O O Si O Si O Si O O O Si Si Hf O O Hf Hf O O O O Hf O O O O O Hf O Hf O O O O Hf O O Hf O Hf O Hf O O O O O O Hf O O O O Hf Hf Hf O Hf O O Hf O O O Hf O Hf O O O Hf Hf O O Hf O Hf O O O Hf O Hf O O O O O Zr O Zr O O O O Eu O Zr Zr O O Eu O O Eu Eu", "tags": "0010101011011011001010000001111001010101011010001010001011110011101010112121222212122121111211212112121222112222121121221121221221221121111212111111111111111111111111", "positions_angstrom": [[5.346, 7.885, 5.382], [6.791, 5.822, 5.783], [6.644, 1.927, 10.066], [0.037, 2.566, 6.598], [7.851, 6.806, 11.862], [3.437, 4.273, 8.017], [10.197, 8.768, 15.861], [1.665, 0.792, 5.63], [4.457, 6.953, 12.152], [9.087, 1.018, 9.958], [1.586, 2.216, 6.392], [7.296, 5.087, 9.815], [1.833, 9.141, 11.108], [2.336, 8.826, 7.129], [7.564, 0.712, 9.456], [4.26, 2.201, 9.255], [7.77, 0.373, 6.231], [4.191, 5.452, 5.759], [0.312, 2.462, 11.621], [1.474, 7.513, 7.605], [8.592, 1.916, 12.47], [8.383, 5.905, 6.052], [7.542, 0.557, 7.827], [5.347, 9.317, 7.579], [9.937, 8.491, 5.842], [5.214, 8.133, 8.693], [2.143, 9.734, 5.768], [4.529, 2.712, 11.802], [5.44, 5.875, 11.466], [3.874, 8.502, 9.484], [1.334, 10.008, 12.403], [5.153, 6.782, 7.778], [8.458, 3.424, 7.918], [1.318, 0.414, 16.985], [2.932, 2.97, 8.832], [5.118, 8.434, 11.921], [5.375, 6.476, 6.181], [2.322, 0.748, 12.587], [8.534, 5.994, 7.678], [2.996, 6.815, 11.309], [9.028, 3.075, 6.42], [7.731, 0.224, 15.318], [9.906, 4.88, 9.593], [8.937, 9.77, 5.932], [9.861, 7.574, 13.447], [9.098, 7.178, 5.306], [3.725, 9.862, 5.327], [1.899, 6.135, 6.825], [10.318, 10.406, 12.008], [8.52, 4.809, 8.788], [6.796, 6.348, 10.695], [2.922, 4.879, 6.586], [5.168, 9.394, 5.95], [10.449, 7.977, 7.297], [2.761, 10.224, 17.35], [0.84, 8.941, 5.063], [6.376, 7.588, 9.71], [2.174, 3.451, 10.183], [2.536, 8.755, 16.709], [5.095, 1.836, 10.56], [6.382, 10.398, 5.517], [2.355, 1.893, 7.779], [2.589, 8.022, 10.286], [6.991, 9.889, 10.241], [9.682, 1.293, 11.442], [8.192, 1.866, 5.723], [5.88, 9.818, 11.486], [2.261, 3.598, 5.795], [1.592, 7.268, 9.225], [8.988, 4.465, 5.568], [0.431, 8.069, 14.573], [8.76, 6.38, 13.177], [3.766, 2.524, 23.354], [0.055, 4.061, 15.548], [2.477, 4.277, 23.724], [8.001, 9.446, 19.558], [1.101, 4.276, 22.255], [-0.021, 9.526, 21.958], [7.758, 6.019, 21.764], [7.753, 9.521, 21.763], [5.143, 9.088, 15.134], [3.763, 9.524, 23.355], [7.09, 6.136, 17.96], [5.232, 6.025, 21.957], [4.917, 7.774, 23.776], [9.744, 10.027, 18.619], [2.505, 9.524, 21.772], [5.086, 5.769, 18.052], [9.585, 1.906, 17.124], [5.951, 10.288, 16.484], [6.365, 1.645, 17.504], [7.723, 7.773, 23.716], [6.425, 4.311, 20.0], [1.206, 3.06, 18.043], [1.1, 7.777, 22.256], [2.822, 3.091, 15.909], [2.472, 0.774, 23.726], [9.91, 2.374, 19.076], [8.249, 1.366, 19.491], [3.769, 6.024, 23.352], [1.423, 9.115, 13.761], [6.352, 4.276, 22.25], [6.0, 0.372, 20.121], [10.163, 7.777, 23.78], [4.919, 4.275, 23.777], [2.475, 7.777, 23.728], [2.855, 9.964, 18.953], [1.15, 6.254, 18.063], [9.011, 9.524, 23.347], [2.508, 6.028, 21.771], [-0.019, 2.527, 21.958], [5.227, 9.526, 21.96], [6.434, 8.046, 20.148], [9.013, 2.525, 23.348], [4.588, 9.074, 19.71], [2.507, 2.606, 12.054], [4.915, 0.776, 23.779], [4.631, 2.594, 16.661], [7.722, 0.777, 23.712], [10.162, 0.775, 23.776], [2.47, 2.72, 19.575], [1.365, 7.705, 20.237], [7.724, 4.278, 23.725], [3.949, 0.595, 16.715], [6.344, 0.776, 22.247], [7.755, 2.533, 21.764], [0.98, 2.235, 16.162], [-0.016, 6.027, 21.963], [10.166, 4.274, 23.778], [4.314, 2.298, 18.857], [1.098, 0.776, 22.254], [9.013, 6.023, 23.35], [0.992, 1.4, 20.01], [1.381, 4.292, 20.243], [6.347, 7.776, 22.246], [4.045, 7.103, 19.37], [2.306, 6.031, 19.687], [1.674, 4.035, 13.016], [4.062, 6.394, 16.49], [2.507, 2.522, 21.772], [8.064, 5.846, 19.637], [5.229, 2.526, 21.959], [6.369, 2.22, 19.383], [9.069, 4.257, 18.952], [0.18, 1.578, 14.489], [5.182, 9.146, 17.934], [3.435, 4.664, 18.555], [6.555, 10.5, 12.749], [7.097, 1.491, 13.938], [4.715, 0.288, 10.902], [9.97, 3.25, 13.628], [1.498, 6.94, 15.03], [8.99, 7.644, 19.462], [4.066, 6.685, 13.651], [7.583, 9.604, 17.563], [1.934, 5.188, 16.365], [8.12, 3.175, 14.594], [3.661, 7.867, 15.226], [9.242, 10.419, 16.668], [8.055, 6.006, 14.566], [5.761, 4.23, 16.84], [8.053, 4.628, 16.259], [5.48, 1.764, 15.053], [9.67, 5.117, 12.622], [0.839, 5.186, 11.08], [0.694, 8.414, 18.346]]}, "run_times": ["melt and quench of 2 cells with the learned potential PET-MAD, 64 runs (166 atoms): 3,130 to 5,239 s each on 4 vCPUs (AMD EPYC, Intel Xeon).", "r²SCAN relaxation in VASP, 128 runs (166 atoms): 823 to 12,157 s each on 16 vCPUs (AMD EPYC, Intel Xeon).", "HSE06 single point in VASP, 4 runs (166 atoms): 1,653 to 2,322 s each on 16 vCPUs (AMD EPYC, Intel Xeon)."]}